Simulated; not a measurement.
{"formula": "Ba4P2I", "space_group": "R-3m", "property": "plasma frequency and Fermi velocity", "method": {"name": "r²SCAN+rVV10", "program": "The DFT code and BoltzTraP2 26.3.1", "known_error": "In our tests on 28 metals, its plasma frequencies missed the measured ones by 13% in the median and were mostly too high, most of all in the magnets Fe and FeSn, at 1.7 and 2.6 times the measured."}, "notes": ["BoltzTraP2 interpolated the bands from 761 irreducible k-points. The sums over the Fermi surface are at 300 K, without spin–orbit coupling, averaged over magnetic domains. The plasma frequency is Drude's, unscreened. All electrons are taken to have one mean free path λ, which isn't calculated. Correlations that make electrons heavier are left out.", "These are the figures of the magnetic order that is given, and can change much with that order."], "caution": "Some of these results are doubtful; see the notes after them.", "structure": {"cell": {"a": 4.678, "c": 48.866}, "sites": [["Ba", "6c", 0, 0, 0.1197], ["Ba", "6c", 0, 0, 0.2825], ["P", "6c", 0, 0, 0.4185], ["I", "3a", 0, 0, 0]], "relaxed_in": "r²SCAN+rVV10", "starting_structure": "a calculated one from the Alexandria database"}, "values": {"plasma_frequency_eV": 0.39, "rms_fermi_velocity_1e5_m_per_s": 1.52, "resistivity_times_mean_free_path_1e-16_ohm_m2": 588, "lowest_plasma_frequency_eV": 0.09, "highest_plasma_frequency_eV": 0.47, "resistivity_times_mean_free_path_along_best_axis_1e-16_ohm_m2": 407, "resistivity_times_mean_free_path_along_worst_axis_1e-16_ohm_m2": null}, "ground_state": {"method": "r²SCAN+rVV10", "program": "dft", "energy_above_hull_meV_per_atom": null, "magnetic_order": "antiferromagnetic"}, "notes_on_the_results": {"notes": ["The plasma frequency is 0.47 eV in the ab plane and 0.09 along c, with a root mean square of 0.39. On their own k-mesh, these sums have 0.11 states per eV and atom at the Fermi level.", "The resistivity times λ is 407 × 10⁻¹⁶ Ω m² in the ab plane and 5200 along c, with a harmonic mean of 588. A product of over 999 isn't given as a value, since it is only rough, and the k-mesh's noise can make it far too low.", "A plasma frequency under 0.2 eV may be mostly the k-mesh's noise.", "In this method it has few carriers, whose number rests on a slight overlap of the bands, so these figures are only rough.", "The remaining notes are on the crystal's structure and ground state.", "The spin density's absolute value adds up to 0.66 μB per formula unit, and the moments within atomic spheres, without their signs, to 0.03. Before it's relaxed, this state lies 5.0 meV per atom below the one without spin, and 5.0 on a finer k-mesh. Another pattern of the spins is too close in energy to rank, so the pattern is in doubt, and with it the bands near the Fermi level. DFT often gives a metal weak moments that the real one lacks, so this one's may not be real.", "In its magnetic order, a distortion strains the crystal by up to 1.1% and shifts atoms by up to 0.10 Å, which is averaged out in the structure that is given.", "The ground state's bands, in r²SCAN+rVV10, touch or overlap only slightly, and that functional can close a real gap.", "The ground state leaves out spin–orbit coupling, which would change its few states at the Fermi level.", "A further run with spin–orbit coupling ended with markedly other moments than the ground state's, which may or may not be the coupling's doing.", "The energy above the hull has no value, since the competing phases weren't searched for spins that no one atom holds, which could lower them too. The crystal's state without spin lies at least 24 meV per atom above the hull, by our list of measured and predicted phases in the same method, and perhaps much more."]}, "run_times": {"this_property": ["r²SCAN+rVV10 single point with band energies, 7 runs (14 atoms, 196 k-points, spin-polarised): from 1.7 min to 11 min (both of those: bands at 320 k-points) on 16 vCPUs (Intel Xeon), summing to 31 min.", "BoltzTraP2, band interpolation and Boltzmann transport, 4 runs (14 atoms): from 3 s (10 bands, 39 irreducible k-points) to 6 s (10 bands, 761 irreducible k-points) on 4 vCPUs, summing to 15 s.", "Together these used 8.2 vCPU-hours."]}}